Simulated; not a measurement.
{"formula": "Y2Co2In2C", "space_group": "C2/m", "property": "electric field gradients and quadrupole couplings", "method": {"name": "r²SCAN", "program": "dft", "known_error": "In our tests on 74 crystals, none a known magnet or with a U, 83 quadrupole couplings lay typically 10% from the measured ones, but small ones can be far off, and in four salts with nearly degenerate d orbitals Fe's Mössbauer splittings were mostly 1.6 to 3 times too large."}, "notes": ["The gradients are for atoms at rest. Vzz is the tensor's principal value of largest size. A coupling is the size of eQVzz/h, for the isotope's tabulated quadrupole moment Q (Stone, IAEA, INDC(NDS)-0833, 2021).", "Spin–orbit coupling is left out, which can move the gradients at and beside In. In our tests it moved some heavy elements' by next to nothing, and Bi's in Bi₂Se₃ by over half.", "The gradients are those of the magnetic state, whose order, uneven filling of the orbitals or slight distortion can give a site a gradient or an asymmetry that the structure's symmetry forbids. Where it makes a site's atoms differ, the largest is given. An NQR line leaves out the hyperfine field of that order, which would split it.", "The remaining notes are on the crystal's structure and ground state.", "r²SCAN puts the magnetic metals Cr, Fe and Co too low in energy beside many of their compounds, so one that has been made can seem unstable, most of all where that element is among its competing phases.", "r²SCAN can give a metal moments that are too large, or that the real one lacks, and can choose the wrong order."], "caution": "Some of these results are doubtful; see the notes after them.", "structure": {"cell": {"a": 11.47, "b": 3.984, "c": 7.389, "beta": 128.19}, "sites": [["Y", "4i", 0.4542, 0, 0.7369], ["Co", "4i", 0.1769, 0, 0.0679], ["In", "4i", 0.1609, 0, 0.6977], ["C", "2a", 0, 0, 0]], "relaxed_in": "r²SCAN", "starting_structure": "a calculated one from the Alexandria database"}, "values": {"sites": {"Y": {"Vzz_1e21_V_per_m2": -3.62, "asymmetry": 0.19}, "Co": {"Vzz_1e21_V_per_m2": 1.57, "asymmetry": 0.7, "isotope": "59Co", "quadrupole_coupling_size_MHz": 16.0, "highest_NQR_line_MHz": 3.25}, "In": {"Vzz_1e21_V_per_m2": 7.42, "asymmetry": 0.4, "Vzz_axis": "at 59° to its shortest bond (to Co)", "isotope": "115In", "quadrupole_coupling_size_MHz": 139, "highest_NQR_line_MHz": 22.8}, "C": {"Vzz_1e21_V_per_m2": -2.73, "asymmetry": 0.44}}}, "ground_state": {"method": "r²SCAN", "program": "dft", "energy_above_hull_meV_per_atom": 114, "magnetic_order": "antiferromagnetic"}, "notes_on_the_results": {"notes": ["By Löwdin's projections, In's p orbital along the axis of Vzz holds 0.78 electrons, and the two across it 0.89 each on average. These counts move charge from anions to cations, so they compare only between sites with like neighbours, and to about 0.03 electron. In our tests an imbalance of under 0.2 electron followed the gradient poorly.", "At Y, Co and C, a coarser mesh of k-points may change the gradient by up to a quarter, or by 0.04 × 10²¹ V/m² where it is small.", "The remaining notes are on the crystal's structure and ground state.", "In its magnetic order, a distortion strains the crystal by up to 0.5% and shifts atoms by up to 0.03 Å, which is averaged out in the structure that is given."]}, "run_times": {"this_property": ["r²SCAN single point with electric field gradients, 2 runs (14 atoms, spin-polarised): 72 s (336 k-points) and 3.2 min (770 k-points) on 16 vCPUs (AMD EPYC).", "r²SCAN single point (14 atoms, 480 k-points, spin-polarised): 2.2 min on 16 vCPUs (AMD EPYC).", "Together these used 1.7 vCPU-hours."]}}